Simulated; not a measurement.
{"formula": "Zr2V4Ga3C3", "space_group": "C2/c", "property": "orbital make-up of the electronic states", "method": {"name": "r²SCAN, with Löwdin's projections of the states", "program": "our DFT code", "known_error": "In our tests on 61 crystals, our DFT code and VASP agreed within 0.05 eV on a centre and 1 point on a share nine times in ten, but another choice of orbitals often changes a share by 10 to 60% of itself, and typically moves a centre by 0.1 eV, or by 0.3 for an early metal's d and 0.7 for a metal's p."}, "notes": ["Our DFT code projects the states on free atoms' orbitals, made orthogonal by Löwdin's method, and our own script averages over energy, so counts and shares are approximate.", "A shell's centre is the mean energy of the middle 80% of its filled states, over all its element's atoms, and its marks are the means around their 10% and 90% points. Its count includes its share of the bonds, so a formally empty shell has one too.", "Energies are from the Fermi level, and states are counted down to −17 eV. A shell may have gaps between its marks, so its centre is a mean and needn't be a level. Weight in a distant band can pull a mark far out, and the centre too.", "Densities of states are of both spins, and are converged to about 5%, except beside narrow peaks and in dips. Those at the Fermi level are averaged over about 0.1 eV, so beside a steep edge they take in its tail.", "The rest of the states lies in shells that aren't named, such as most elements' outer s, or in no orbital, as between the atoms. Most metals' empty p shells aren't projected on, so their neighbours' counts and shares take in part of that weight."], "values": {"filled_shells": {"Zr 4d": {"electrons_per_atom": 3.0, "centre_eV": -2.89, "lower_mark_eV": null, "upper_mark_eV": -0.5}, "V 3d": {"electrons_per_atom": 3.9, "centre_eV": -2.61, "lower_mark_eV": -6.4, "upper_mark_eV": -0.4}, "Ga 4s": {"electrons_per_atom": 1.0, "centre_eV": -7.31, "lower_mark_eV": -10.0, "upper_mark_eV": -3.5}, "Ga 4p": {"electrons_per_atom": 2.4, "centre_eV": -3.64, "lower_mark_eV": null, "upper_mark_eV": -1.3}, "C 2p": {"electrons_per_atom": 3.3, "centre_eV": -4.27, "lower_mark_eV": -5.6, "upper_mark_eV": -2.9}}, "states_at_the_fermi_level_per_eV_per_atom": 0.46, "mean_states_per_eV_per_atom_in_ranges_from_the_fermi_level": {"−1.5 to 0 eV": 0.44, "−0.3 to 0 eV": 0.42, "0 to 0.3 eV": 0.56, "0 to 1.5 eV": 0.62}, "shares_at_the_fermi_level_percent": {"V 3d": 72, "Zr 4d": 14, "Ga 4p": 6, "C 2p": 3, "Ga 4s": 1, "the rest": 3}, "states_at_the_fermi_level_per_eV_per_atom_of_its_element": {"Zr 4d": 0.39, "V 3d": 0.99, "Ga 4s": 0.024, "Ga 4p": 0.1, "C 2p": 0.062}}, "structure": {"cell": {"a": 9.092, "b": 5.238, "c": 13.434, "beta": 103.17}, "sites": [["Zr", "8f", 0.0414, 0.08, 0.8865], ["V", "8f", 0.1097, 0.4066, 0.0775], ["V", "8f", 0.2286, 0.422, 0.4225], ["Ga", "4e", 0, 0.4387, 0.25], ["Ga", "8f", 0.2397, 0.1543, 0.2521], ["C", "4c", 0.25, 0.25, 0], ["C", "8f", 0.0861, 0.2581, 0.5]], "relaxed_in": "r²SCAN", "starting_structure": "a calculated one from the Open Quantum Materials Database"}, "ground_state": {"method": "r²SCAN", "program": "our DFT code", "energy_above_hull_meV_per_atom": 0, "magnetic_order": "none"}, "notes_on_the_results": {"notes": ["Part of Zr 4d lies far down, among the s bands, which pull its lower mark down to −8.0 eV, so that isn't given as a value.", "Part of Ga 4p lies far down, among the s bands, which pull its lower mark down to −8.4 eV, so that isn't given as a value.", "Within 1.5 eV of the Fermi level the density of states, per eV and atom and averaged over about 0.1 eV, is highest (0.74) at the upper end of that range. Within 1.5 eV of the Fermi level it is lowest (0.33) at −1.10 eV."]}, "run_times": {"this_property": ["Our DFT code, r²SCAN single point with density of states (24 atoms, 8×8×8 k-mesh, 15×15×15 k-mesh for the density of states): 4.5 min on 16 vCPUs (AMD EPYC)."]}}